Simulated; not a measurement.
{"formula": "Y9Al3O2", "space_group": "P-3m1", "property": "phonon-limited electrical resistivity", "method": {"name": "An attempt at harmonic phonons and their coupling to each spin's electrons by linear response in PBEsol, without spin–orbit coupling", "program": "dft", "known_error": "It leaves out magnons and disorder of the spins, and in our tests it gave 0.24 to 0.79 times the measured resistivities of seven magnets that are ordered at 300 K, and Fe's current a polarisation of 21%, against 77% measured in a film (arXiv:2412.20531)."}, "notes": ["It's in PBEsol since we don't run r²SCAN's linear response on magnets."], "caution": "The crystal's structure or ground state is in some doubt; see the notes after the results.", "structure": {"cell": {"a": 6.738, "c": 8.26}, "sites": [["Y", "3e", 0.5, 0, 0], ["Y", "6i", 0.1675, 0.8325, 0.3325], ["Al", "1a", 0, 0, 0], ["Al", "2d", "1/3", "2/3", 0.6669], ["O", "2d", "1/3", "2/3", 0.1587]], "relaxed_in": "r²SCAN", "starting_structure": "a guess, made by putting other elements into a known structure and scaling its cell"}, "values": {"resistivity_300K_microohm_cm": null}, "ground_state": {"method": "r²SCAN", "program": "dft", "energy_above_hull_meV_per_atom": 49, "magnetic_order": "ferromagnetic", "kind_of_order_is_decided_in_this_method": false}, "notes_on_the_results": {"notes": ["No value is given. PBEsol loses its moments, so the response would be of another state than the ground state's. Either state may be the real one.", "The remaining notes are on the crystal's structure and ground state.", "The magnetic order is undecided, since a rougher run with opposed spins, which are slight within the atomic spheres, ended near or below parallel spins and wasn't followed up. DFT often gives a metal weak moments that the real one lacks, so this one's may not be real."]}, "run_times": {"this_property": ["PBEsol single point, 2 runs (14 atoms): 20 s (36 k-points, spin-polarised) and 21 s (288 k-points) on 4 vCPUs (Intel Xeon).", "PBEsol single point (14 atoms, 288 k-points, spin-polarised): 15 s on 16 vCPUs (Intel Xeon).", "PBEsol relaxation (14 atoms, 144 k-points, 5 steps): 11 s on 16 vCPUs (Intel Xeon).", "Together these used 9.7 vCPU-minutes."]}}